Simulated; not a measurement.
{"formula": "Rb2Zn2OS2", "space_group": "C2/m", "property": "relaxed structure and formation energy", "method": {"name": "r²SCAN", "program": "dft", "known_error": "On compounds other than oxides and halides in our tests, it missed measured formation enthalpies by 0.06 eV per atom and volumes by 1.6% on average. Its competing phases and elements may have used any of our builds. Put on one zero, their energies agreed within 0.13 meV per atom in nine of ten, but about one magnetic run in fifty ended in another state."}, "notes": ["A learned potential took the relaxation's first steps, and DFT finished it. No distortion of lower symmetry was looked for, except any that an order of spins or orbitals brings, so the crystal may be unstable against one.", "The hull is built from a list of measured and predicted phases of these elements, in the same method. Most of those were relaxed by a learned potential and then loosely by DFT, which in a few left the potential's cell as it was.", "Our list of phases has no other structure of this formula, so none was compared.", "The gap in r²SCAN is typically 20 to 30% too narrow, by our tests."], "structure": {"cell": {"a": 12.034, "b": 3.921, "c": 7.642, "beta": 121.25}, "sites": [["Rb", "4i", 0.445, 0, 0.685], ["Zn", "4i", 0.1746, 0, 0.0655], ["O", "2a", 0, 0, 0], ["S", "4i", 0.2017, 0, 0.767]], "relaxed_in": "r²SCAN", "before_relaxation": {"source": "a calculated one from the Alexandria database", "space_group": "C2/m", "cell": {"a": 12.204, "b": 3.961, "c": 7.77, "beta": 121.14}, "sites": [["Rb", "4i", 0.4444, 0, 0.6875], ["Zn", "4i", 0.1751, 0, 0.0647], ["O", "2a", 0, 0, 0], ["S", "4i", 0.2018, 0, 0.7685]]}}, "values": {"formation_energy_eV_per_atom": -1.334, "energy_above_hull_meV_per_atom": 27, "cohesive_energy_eV_per_atom": 3.22, "band_gap_eV": 2.89, "gap_is_direct": true, "least_direct_gap_eV": 2.89, "density_g_per_cm3": 4.11, "volume_Å3_per_atom": 22.02, "magnetic_order": "none", "dimensions_of_bonding": 3, "is_polar": false, "nearest_neighbours_Å": {"Zn–O": 1.89, "Zn–S": 2.39, "Rb–O": 2.9}, "neighbours": {"Rb": "2 O at 2.90 Å (85° apart), 5 S (1 at 3.30, 2 at 3.43 and 2 at 3.55 Å) and 4 Zn (2 at 3.41 and 2 at 3.52 Å) [1 more S at 4.14 Å]", "Zn": "1 O at 1.89 Å and 3 S (2 at 2.39 and 1 at 2.47 Å) [ZnOS₃ tetrahedron, angles 99 to 116°]", "O": "2 Zn at 1.89 Å (180° apart) and 4 Rb at 2.90 Å", "S": "3 Zn (2 at 2.39 and 1 at 2.47 Å) and 5 Rb (1 at 3.30, 2 at 3.43 and 2 at 3.55 Å)"}, "shortest_distances_of_other_pairs_Å": {"Zn–Zn": 3.16, "Rb–Rb": 3.69}, "lowest_mixture_of_other_formulas": [{"formula": "Rb2ZnS2", "space_group": "Ibam", "share_of_atoms": 0.714, "formation_energy_eV_per_atom": -1.251, "structure_is_by_analogy": true}, {"formula": "ZnO", "space_group": "P6_3mc", "share_of_atoms": 0.286, "formation_energy_eV_per_atom": -1.636, "structure_is_from": "the Materials Project"}], "energy_above_that_mixture_meV_per_atom": 27}, "notes_on_the_results": {"notes": ["Through its 1 O and 3 S, Zn shares edges with 2 Zn, and corners with 3 Zn (Zn–O/S–Zn 110 to 180°). That count leaves out Rb.", "The formation energy is relative to bcc Rb, hcp Zn, O₂ molecules and orthorhombic S₈.", "No moments survive from a start with parallel spins.", "The band gap is direct, at Γ."]}, "run_times": {"relaxation_and_ground_state": ["The learned potential PET-MAD, first guess at the structure, which DFT may not use (7 atoms): 13 s on 4 vCPUs (AMD EPYC).", "r²SCAN single point, 2 runs (7 atoms): 8 s (240 k-points) and 12 s (60 k-points, spin-polarised) on 4 vCPUs.", "r²SCAN relaxation (7 atoms, 60 k-points, 5 steps): 13 s on 4 vCPUs (Intel Xeon).", "r²SCAN single point with band energies, 2 runs (7 atoms, 60 k-points): 5 s (bands at 5 k-points) and 9 s (bands at 112 k-points) on 4 vCPUs (AMD EPYC).", "Together these used 4.0 vCPU-minutes."]}}